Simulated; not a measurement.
{"formula": "Li3Cu2Br6", "space_group": "R-3m", "property": "magnetic ground state among collinear orders", "method": {"name": "r²SCAN+rVV10", "program": "dft", "known_error": "On oxides and halides that come out as metals without a U in our tests, it told rightly whether a magnet has a net moment or is an antiferromagnet in 25 of 44, and gave moments to 32 of 38 that have no magnetic order. Its competing phases and elements may have used any of our builds. Put on one zero, their energies agreed within 0.13 meV per atom in nine of ten, but about one magnetic run in fifty ended in another state."}, "notes": ["The moments are spins alone, and a site's is that within a sphere whose radius is about 0.4 of its atom's shortest bond.", "A label such as Br1 counts that element's sites, in the structure's order.", "r²SCAN binds monovalent Cu in halides too weakly against divalent Cu and the metal, by 0.3 to 0.5 eV for each Cu atom in our tests against measurement. So it makes the real CuCl, CuBr and CuI unstable, and halides with less Cu too stable.", "Without a U, r²SCAN+rVV10 can turn an insulating oxide or halide with moments into a metal.", "r²SCAN+rVV10 can give a metal moments that are too large, or that the real one lacks, and can choose the wrong order."], "caution": "Some of these results are doubtful; see the notes after them.", "structure": {"cell": {"a": 3.797, "c": 55.719}, "sites": [["Li", "3a", 0, 0, 0], ["Li", "6c", 0, 0, 0.2767], ["Cu", "6c", 0, 0, 0.4511], ["Br", "6c", 0, 0, 0.0852], ["Br", "6c", 0, 0, 0.1952], ["Br", "6c", 0, 0, 0.3617]], "relaxed_in": "r²SCAN+rVV10", "starting_structure": "a calculated one from the Alexandria database"}, "values": {"magnetic_order": "ferromagnetic", "kind_of_order_is_decided_in_this_method": false, "net_moment_μB_per_formula_unit": 1.0, "magnetisation_T": 0.05, "site_moments_μB": {"Cu": 0.31, "Br1": 0.04, "Br2": 0.11}, "spin_polarisation_at_fermi_level_percent": -100, "whole_band_gap_of_the_insulating_spin_eV": 3.65, "list_of_orders": [{"order": "parallel spins", "energy_meV_per_magnetic_atom": 0}, {"order": "spins opposed in none of the Cu–Cu pairs at 3.80 Å, none at 5.45 Å and all at 13.31 Å", "energy_meV_per_magnetic_atom": 0.0}, {"order": "spins opposed in none of the Cu–Cu pairs at 3.80 Å, all at 5.45 Å and none at 13.31 Å", "energy_meV_per_magnetic_atom": 1.2}, {"order": "spins opposed in none of the Cu–Cu pairs at 3.80 Å, all at 5.45 Å and all at 13.31 Å", "energy_meV_per_magnetic_atom": 1.5}]}, "ground_state": {"method": "r²SCAN+rVV10", "program": "dft", "energy_above_hull_meV_per_atom": 46}, "notes_on_the_results": {"notes": ["By their coarse meshes of k-points, the list's energies can be several meV off.", "The polarisation is averaged over about 0.1 eV, and is negative since it favours the minority spin.", "The magnetic order is undecided, since the lowest states are too close to rank with confidence. One of them has opposed spins and no net moment, and the values are for another.", "This is the lowest state found from 14 collinear starts. The list's distances and energies, per Cu, are from rougher runs with fewer k-points, on the structure relaxed from parallel spins. With the full k-points, and relaxed only where that promised a gain, the best other state lies within 0.1 meV per Cu of it. The list leaves out further states, from +13.6 up.", "The Cu ions lie on a symmetry axis and, by a rough count from the net moment, may have their d level partly filled. Uniform strains that split it led to no clearly lower state, but no run started from a Jahn–Teller distortion that alternates from ion to ion. So r²SCAN+rVV10 could have missed a gap that needs such a distortion, or an order of the orbitals or charges.", "It is a half-metal, with its gap in the majority spin."]}}